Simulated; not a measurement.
{"formula": "PN2H", "space_group": "P2/c", "property": "refractive index and optical absorption", "method": {"name": "r²SCAN by independent particles, moved to HSE06's gap, without excitons, local fields, phonons or spin–orbit coupling", "program": "dft", "known_error": "In our tests on 54 crystals with direct gaps over 1.2 eV, it missed the refractive index measured below the gap by 3% on average, while Abbe numbers were about a quarter too high, and absorption near the edge was often only half the measured."}, "notes": ["The onsets share the error of HSE06's gap. In our tests on 19 crystals other than halides to which it gave over 6 eV, HSE06 missed the measured gap, mostly an edge of absorption, by 0.65 eV on average, and was usually too narrow.", "Coordinates of k are in the reciprocal axes of the conventional cell.", "The remaining notes are on the crystal's structure and ground state.", "A real form can lie above another if it is made at high pressure or temperature. DFT can also misrank two forms, as r²SCAN puts rutile above anatase, and hcp Co above bcc.", "The gap in r²SCAN is typically 20 to 30% too narrow, by our tests."], "structure": {"cell": {"a": 7.924, "b": 4.845, "c": 8.207, "beta": 108.64}, "sites": [["P", "4g", 0.182, 0.1884, 0.3824], ["P", "4g", 0.3177, 0.2934, 0.7679], ["N", "2e", 0, 0.2797, 0.25], ["N", "2f", 0.5, 0.8022, 0.25], ["N", "4g", 0.1654, 0.2832, 0.5726], ["N", "4g", 0.245, 0.1246, 0.8976], ["N", "4g", 0.3382, 0.3805, 0.3401], ["H", "4g", 0.0374, 0.3053, 0.5716], ["H", "4g", 0.46, 0.2909, 0.3677]], "relaxed_in": "r²SCAN", "starting_structure": "a calculated one from the Materials Project"}, "values": {"refractive_index_at_long_wavelengths": 1.88, "electronic_permittivity": 3.53, "refractive_index_at_589_nm": 1.9, "refractive_index_at_589_nm_by_polarisation": {"perpendicular to the ab plane": 1.88, "along b": 1.9, "along a": 1.93}, "birefringence_at_long_wavelengths": 0.055, "birefringence_at_589_nm": 0.057, "abbe_number": 52, "onset_of_direct_absorption_at_1_per_μm_eV": 6.45, "onset_above_band_gap_eV": 0.03, "onset_of_direct_absorption_at_10_per_μm_eV": 6.87, "direct_absorption_at_589_nm_per_μm": 0, "efficiency_of_an_ideal_solar_cell_0.5_μm_thick_by_direct_absorption_percent": 0.0}, "ground_state": {"method": "r²SCAN", "program": "dft", "energy_above_hull_meV_per_atom": 9, "magnetic_order": "none"}, "notes_on_the_results": {"notes": ["Every transition is moved up by 0.92 eV, which makes the least direct gap 6.43 eV, as in HSE06. That is also its band gap, to within 0.02 eV.", "The transition across r²SCAN's least direct gap, at the zone-boundary point k = (0.5, 0, 0), is allowed: its Kane energy 2|p|²/m is 1.62 eV, as a mean over polarisations.", "Some polarisation reaches 1 per μm at 6.43 eV, and at 6.82 eV all of them do, a spread of 0.39 eV. The first polarisation lies at 43° from c and the last at 34° from c, 78° apart.", "Up to 13 eV, the mean ε₂, smoothed, has a peak of 5.1 at 9.2 eV.", "The remaining notes are on the crystal's structure and ground state.", "The crystal lies 9 meV per atom above another structure of this formula, one from the Materials Project in space group P2_12_12_1."]}, "run_times": {"this_property": ["HSE06 single point with band energies (32 atoms, 16 k-points, bands at 1 k-point): 24 s on 16 vCPUs (AMD EPYC).", "r²SCAN single point with independent-particle optics (32 atoms, 54 k-points, 80 empty bands): 9.6 min on 4 vCPUs (AMD EPYC).", "r²SCAN single point with independent-particle optics (32 atoms, 54 k-points, 1 k-point for the optics, 55 empty bands): 9 s on 16 vCPUs (AMD EPYC).", "Together these used 47 vCPU-minutes."]}}